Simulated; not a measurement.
{"formula": "YP5O14", "space_group": "P1", "property": "band gap", "method": {"name": "HSE06, without phonons or spin–orbit coupling, but for the values that name the coupling", "program": "dft"}, "notes": ["Coordinates of k are in the reciprocal axes of the conventional cell."], "values": {"band_gap_eV": 7.45, "gap_type": "indirect, but nearly direct", "valence_top_at": "zone-boundary point k = (0, 0.5, 0)", "conduction_bottom_at": "Γ", "least_direct_gap_eV": 7.47, "least_direct_gap_at": "Γ", "band_gap_with_spin_orbit_eV": 7.45}, "structure": {"cell": {"a": 7.094, "b": 8.67, "c": 9.047, "alpha": 82.43, "beta": 77.19, "gamma": 70.15}, "sites": [["Y", "1a", 0.0077, -0.0067, 0.0041], ["Y", "1a", 0.472, 0.5022, 0.4726], ["P", "1a", 0.2764, 0.392, 0.1678], ["P", "1a", 0.3221, 0.9456, 0.4457], ["P", "1a", 0.369, 0.1179, 0.6888], ["P", "1a", 0.3769, 0.591, 0.8748], ["P", "1a", 0.4525, 0.0289, 0.1324], ["P", "1a", 0.8053, 0.9414, 0.6859], ["P", "1a", 0.8058, 0.4564, 0.9152], ["P", "1a", 0.8655, 0.6125, 0.1636], ["P", "1a", 0.8993, 0.1211, 0.4], ["P", "1a", 0.8991, 0.5952, 0.6044], ["O", "1a", 0.0427, 0.4649, 0.2312], ["O", "1a", 0.107, 0.5672, 0.5159], ["O", "1a", 0.1195, 0.0938, 0.4407], ["O", "1a", 0.2051, 0.1287, 0.8238], ["O", "1a", 0.2346, 0.7583, 0.8982], ["O", "1a", 0.2917, 0.2128, 0.1483], ["O", "1a", 0.3023, 0.7826, 0.4481], ["O", "1a", 0.3326, 0.9347, 0.0943], ["O", "1a", 0.312, 0.4599, 0.9998], ["O", "1a", 0.3822, 0.2591, 0.5821], ["O", "1a", 0.3909, 0.9653, 0.5913], ["O", "1a", 0.4087, 0.4117, 0.2623], ["O", "1a", 0.4159, 0.5174, 0.7282], ["O", "1a", 0.481, 0.9865, 0.3097], ["O", "1a", 0.5781, 0.0328, 0.7524], ["O", "1a", 0.5854, 0.5842, 0.9207], ["O", "1a", 0.6515, 0.0335, 0.0439], ["O", "1a", 0.6674, 0.5996, 0.2469], ["O", "1a", 0.7239, 0.6089, 0.5352], ["O", "1a", 0.7683, 0.2835, 0.4539], ["O", "1a", 0.8322, 0.7552, 0.7069], ["O", "1a", 0.8338, 0.9765, 0.5086], ["O", "1a", 0.8166, 0.2908, 0.981], ["O", "1a", 0.9247, 0.7625, 0.1457], ["O", "1a", 0.906, 0.5526, 0.9916], ["O", "1a", 0.9222, 0.0799, 0.2431], ["O", "1a", 0.9145, 0.457, 0.7452], ["O", "1a", 0.9401, 0.9889, 0.7594]], "relaxed_in": "r²SCAN", "starting_structure": "a guess, made by putting other elements into another crystal's structure, and relaxing or resizing it with learned potentials"}, "ground_state": {"method": "r²SCAN", "program": "dft", "energy_above_hull_meV_per_atom": 13, "band_gap_eV": 6.24, "magnetic_order": "none"}, "notes_on_the_results": {"notes": ["Spin–orbit coupling doesn't change the gap in r²SCAN on this structure, and so is taken not to change HSE06's.", "The remaining notes are on the crystal's structure and ground state.", "The crystal lies 13 meV per atom above another structure of this formula, one from the Materials Project in space group C2/c."], "on_the_method": {"known_error": "In our tests on 19 crystals other than halides to which it gave over 6 eV, HSE06 missed the measured gap, mostly an edge of absorption, by 0.65 eV on average, and was usually too narrow."}}, "run_times": {"this_property": ["HSE06 single point with band energies (40 atoms, 12 k-points, bands at 6 k-points): 40 s on 16 vCPUs (AMD EPYC).", "r²SCAN+SOC single point with band energies (40 atoms, 24 k-points, with a search for the band edges over many further k-points): 4.2 min on 16 vCPUs (Intel Xeon).", "Together these used 78 vCPU-minutes.", "Of these, the runs added for a study of the band edges with spin–orbit coupling (methods run: r²SCAN+SOC) used 67 vCPU-minutes.", "A calculation may also rest on runs that weren't added for it."]}}